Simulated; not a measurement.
{"title": "On ScF₃(100) at its fivefold site, one Sc atom takes 2 SCH₃ in exchange for the surface's halide", "sort": "ligand exchange", "process": "A model of a step in thermal atomic layer etching. Materials and reagents are varied systematically, so this pair needn't be a known or workable etch.", "surface": "ScF₃(100) at its fivefold site. The reacting atom is one of the top Sc atoms, chosen for its low coordination. It starts with 5 F as neighbours, of which no F is terminal.", "notation": "Each energy is that of its equation's right side less the left, so it's negative where energy is released. What isn't in square brackets is a gas.", "series": [{"series": "On fluorides and fluorinated surfaces, a metal atom takes 2 SCH₃ in exchange for the surface's halide", "what_changes": "the surface", "here": "ScF₃(100) at its fivefold site"}, {"series": "On ScF₃(100) at its fivefold site, one Sc atom takes 2 of an anionic ligand in exchange for the surface's halide", "what_changes": "the ligand", "here": "SCH₃"}, {"series": "On ScF₃(100) at its fivefold site, one Sc atom takes one SCH₃ after another", "what_changes": "their number", "here": 2}], "method": {"slab": "The slab was cut from the crystal, at r²SCAN+rVV10's lattice, as a stoichiometric and nonpolar one whose ending the learned potential PET-MAD chose. Both its sides were relaxed in r²SCAN+rVV10 before its lowest atoms were held. For this record DFT relaxed all but the 35 held atoms of the slab's 120 (Sc₃₀F₉₀), in a periodic cell of 12.72 by 12.72 Å at 90° (1.62 nm²) that is 32.5 Å high.", "dft": "Plane-wave PAW DFT in our DFT code, with a cutoff of 570 eV (around which the plane waves fade out), the Γ point alone, Gaussian smearing of 0.02 eV and a dipole correction. Each gas is one molecule in a box, at the same cutoff. Structures were converged on r²SCAN+rVV10's own forces, to 0.03 eV/Å unless a doubt says otherwise, by our optimiser, in which a learned potential only chooses the next point. Each energy is then a single point with a search for lower electronic states, magnetic ones included. The values in HSE06-D3(BJ), rev-vdW-DF2, RPBE and ωB97M-V are such single points on r²SCAN+rVV10's structures, and not those methods' own minima or saddles. RPBE has no dispersion term, so can put a state that dispersion binds, as it does a large adsorbed molecule, far too high.", "search": "Each changed surface was searched with the potential PET-MAD-S 1.6, learned from r²SCAN without spin, with D3(BJ) added, in 144 to 528 relaxations from random starts, short hot dynamics, ligands placed anew and hops of anions. Only forms in which every ligand is whole and bonded to the reacting atom, and no other metal atom has moved by over 1.6 Å, were counted. Those counts include a deeper search, from new starts and with more moves of anions, for the surface with 2 SCH₃ on its Sc atom and 2 F fewer and the surface without its Sc atom and 3 F. The vacancy was also searched without the limit on moves. More starts were then made from these states' forms and their relatives' (with other ligands, or more or fewer, on this slab or a like one), and most were first relaxed and ranked with a second learned potential. Such a start led DFT to the given form of [the surface with 2 SCH₃ on its Sc atom and 2 F fewer], [the surface without its Sc atom and 3 F] and [the surface without its Sc atom and 3 F, with its other metal atoms free to change sites]. This record's counts and times leave out that ranking, and the starts that weren't kept. Molecules' shapes and spins were searched with the learned potential OrbMol-v2. DFT relaxed the lowest one or few of each, and its own lowest is given. A lower form may exist.", "crystal": "The bulk crystal is ScF₃ in the space group Pm-3m, relaxed in r²SCAN+rVV10, with a 5×5×5 mesh of k-points."}, "known_errors": ["This sort missed our check against the temperatures at which chlorosilanes and TiCl₄ begin to etch fluoride powders, which tests only an order. Over 17 cases, the energy of an atom's whole removal from one flat face in r²SCAN+rVV10 put 28 of 38 like pairs (74%) in the measured order, where the mark was 75% and chance gives 50%. Those cases rest on seven slabs, and no other ligand or sort of surface was tested.", "A search with twice the effort and another seed led DFT to a form of one of the changed surfaces over 0.1 eV lower in 11 of 46 repeated cases (by up to 1.33 eV). Those repeats were made without any deeper search. On halides, slabs with 1.5 to 2.1 times the atoms changed 12 cases' energies by 0.076 eV on average (2.1% of their mean size), and by at most 0.22. VASP, on the same structures and where it found the same total moments, changed 26 cases' energies by 0.035 eV on average (1.3% of their mean size), and by at most 0.18. A finer k-mesh changed 24 cases' energies by 0.007 eV on average (0.2% of their mean size), and by at most 0.08.", "With two or more ligands on the atom, one search alone can miss a far lower form. ", "Molecules and crystals passed our check of the changes between like cases, against measured or tabulated enthalpies, which include the vibrations that these energies lack. r²SCAN+rVV10's mean errors, with their shares of the enthalpies' mean size, were 0.17 eV (5%) for 19 sublimations of halides, 0.10 eV (9%) for 13 gaseous dimers and adducts, 0.31 eV (33%) for 9 gas reactions that each exchange two to four F for Cl (half of it from InF₃ alone) and 0.33 eV (35%) for 4 reactions that form gaseous acetylacetonates. In the first two groups its values mostly lie above the enthalpies. On r²SCAN+rVV10's structures the four shares were 4, 8, 50 and 52% in HSE06-D3(BJ); 11, 10, 39 and 46% in rev-vdW-DF2; 43, 42, 41 and 53% in RPBE; 4, 5, 35 and 24% in ωB97M-V.", "Energies are electronic ones, extrapolated to no smearing, with no zero-point, thermal or entropy terms and no spin–orbit coupling. They hold for this slab and coverage, and the slab's size wasn't varied for this case.", "These are differences between minima. No barrier was calculated, nor any decomposition of the ligands, and each gas is the one written molecule, though some would condense or form larger ones."], "doubts": ["Some of these results are doubtful; see the notes after them."], "values": [{"quantity": "energy to take up the last ligand from its acid", "definition": "[the surface with 1 SCH₃ on its Sc atom and 1 F fewer] + CH₃SH → [the surface with 2 SCH₃ on its Sc atom and 2 F fewer] + HF", "eV": {"r²SCAN+rVV10": 0.59, "HSE06-D3(BJ)": 0.56, "rev-vdW-DF2": 0.74, "RPBE": 1.36, "ωB97M-V": 0.6}, "agreement": "The 4 methods with dispersion agree on the sign, and span 0.18 eV, or 31% of r²SCAN+rVV10's value. RPBE, without dispersion, has the same sign as r²SCAN+rVV10."}, {"quantity": "energy for the atom to leave with its ligands", "definition": "[the surface with 2 SCH₃ on its Sc atom and 2 F fewer] → [the surface without its Sc atom and 3 F] + ScF(SCH₃)₂", "eV": {"r²SCAN+rVV10": 5.74, "HSE06-D3(BJ)": 6.17, "rev-vdW-DF2": 5.29, "RPBE": 4.16, "ωB97M-V": 5.87}, "agreement": "The 4 methods with dispersion agree on the sign, and span 0.88 eV, or 15% of r²SCAN+rVV10's value. RPBE, without dispersion, has the same sign as r²SCAN+rVV10."}, {"quantity": "energy for the atom to leave as its plain halide", "definition": "[the starting surface] → [the surface without its Sc atom and 3 F] + ScF₃", "eV": {"r²SCAN+rVV10": 5.04, "HSE06-D3(BJ)": 5.53, "rev-vdW-DF2": 4.78, "RPBE": 4.57, "ωB97M-V": 5.09}, "agreement": "The 4 methods with dispersion agree on the sign, and span 0.75 eV, or 15% of r²SCAN+rVV10's value. RPBE, without dispersion, has the same sign as r²SCAN+rVV10."}, {"quantity": "energy of the whole removal from this site", "definition": "[the starting surface] + 2 CH₃SH → [the surface without its Sc atom and 3 F] + ScF(SCH₃)₂ + 2 HF", "eV": {"r²SCAN+rVV10": 6.87, "HSE06-D3(BJ)": 7.22, "rev-vdW-DF2": 6.64, "RPBE": 6.48, "ωB97M-V": 7.02}, "agreement": "The 4 methods with dispersion agree on the sign, and span 0.58 eV, or 8% of r²SCAN+rVV10's value. RPBE, without dispersion, has the same sign as r²SCAN+rVV10."}, {"quantity": "energy of the vacancy's healing", "definition": "[the surface without its Sc atom and 3 F] → [the surface without its Sc atom and 3 F, with its other metal atoms free to change sites]", "eV": {"r²SCAN+rVV10": -0.47, "HSE06-D3(BJ)": -0.46, "rev-vdW-DF2": -0.44, "ωB97M-V": -0.5}}, {"quantity": "energy of the whole removal from the bulk crystal", "definition": "[one Sc atom's share of the bulk crystal] + 2 CH₃SH → ScF(SCH₃)₂ + 2 HF", "eV": {"r²SCAN+rVV10": 5.59, "HSE06-D3(BJ)": 5.39, "rev-vdW-DF2": 5.13, "RPBE": 4.39, "ωB97M-V": 5.71}, "agreement": "The 4 methods with dispersion agree on the sign, and span 0.58 eV, or 10% of r²SCAN+rVV10's value. RPBE, without dispersion, has the same sign as r²SCAN+rVV10."}], "notes": ["The energies of leaving and removal are to the vacancy at the atom's own site. Adding the energy of healing gives them once its neighbours have moved. The healed form includes a wider rearrangement of the slab."], "states": {"about": "All of these are r²SCAN+rVV10's, unless a key names another method. An atom's number is its place in the cell, and a bonded neighbour is any atom within about 1.3 times the sum of the covalent radii. A slab's gap and edges are those of the whole thin slab at its k-points, surface states and underside included, so they aren't the material's own. Where a molecule has no bound empty level, its LUMO is a state of its box. The dipole is the whole cell's, and is positive where its positive end is on top. Numbers differ from state to state. Positions are those of the reacting atom, its ligands and their bonded neighbours, or of the atoms around a vacancy, with the vacuum along +z.", "each": [{"state": "the starting surface", "formula": "Sc₃₀F₉₀", "bonded_neighbours_Å": {"Sc23": "F70 1.92, F97 1.98, F98 1.99, F99 1.99, F92 1.99"}, "bonds_that_tie_it_to_the_surface_Å": {"Sc23": [1.92, 1.98, 1.99, 1.99, 1.99]}, "bader_charges_e": {"Sc23": 2.27}, "gap_eV": {"r²SCAN+rVV10": 5.96, "HSE06-D3(BJ)": 7.66}, "band_edges_from_the_vacuum_eV": {"r²SCAN+rVV10": {"highest_filled": -10.08, "lowest_empty": -4.12}, "HSE06-D3(BJ)": {"highest_filled": -11.18, "lowest_empty": -3.52}}, "dipole_e_Å": 0.01, "positions_Å": "Sc23 8.91 1.27 15.91; F70 8.82 1.41 13.99; F92 10.78 0.63 16.08; F97 9.55 3.12 16.28; F98 7.06 1.87 16.30; F99 8.31 -0.61 16.11"}, {"state": "the surface with 1 SCH₃ on its Sc atom and 1 F fewer", "formula": "Sc₃₀CH₃SF₈₉", "other_starts_relaxed_by_dft_lie_higher_by_eV": [0.14, 0.17], "bonded_neighbours_Å": {"Sc23": "F98 2.00, F70 2.00, F92 2.01, F97 2.06, F99 2.09, S120 2.69"}, "bonds_that_tie_it_to_the_surface_Å": {"Sc23": [2.0, 2.0, 2.01, 2.06, 2.09]}, "ligands'_bonds_to_metal_atoms_Å": ["SCH₃: S120–Sc23 2.69, S120–Sc24 2.58"], "rise_from_its_starting_place_Å": 0.02, "bader_charges_e": {"Sc23": 2.23, "S120": -0.66, "sum over the ligands": -0.57}, "gap_eV": {"r²SCAN+rVV10": 3.39, "HSE06-D3(BJ)": 4.59}, "dipole_e_Å": 0.44}, {"state": "the surface with 2 SCH₃ on its Sc atom and 2 F fewer", "formula": "Sc₃₀C₂H₆S₂F₈₈", "other_starts_relaxed_by_dft_lie_higher_by_eV": [0.18, 0.28, 0.35], "bonded_neighbours_Å": {"Sc23": "F97 2.00, F70 2.01, F98 2.01, F92 2.07, S119 2.66, S124 2.67"}, "bonds_that_tie_it_to_the_surface_Å": {"Sc23": [2.0, 2.01, 2.01, 2.07]}, "ligands'_bonds_to_metal_atoms_Å": ["SCH₃: S119–Sc23 2.66, S119–Sc30 2.59", "SCH₃: S124–Sc23 2.67, S124–Sc26 2.64"], "rise_from_its_starting_place_Å": 0.03, "bader_charges_e": {"Sc23": 2.17, "S119": -0.67, "S124": -0.68, "sum over the ligands": -1.2}, "gap_eV": {"r²SCAN+rVV10": 3.31, "HSE06-D3(BJ)": 4.5}, "band_edges_from_the_vacuum_eV": {"r²SCAN+rVV10": {"highest_filled": -6.55, "lowest_empty": -3.24}, "HSE06-D3(BJ)": {"highest_filled": -7.11, "lowest_empty": -2.61}}, "dipole_e_Å": 0.8, "positions_Å": "Sc23 9.22 1.12 15.94; Sc26 4.69 2.63 16.05; Sc30 12.61 -0.02 16.08; F70 8.67 1.39 14.03; F92 10.92 0.36 15.03; F97 9.87 3.01 16.01; F98 8.40 -0.72 16.04; S119 10.87 0.49 17.93; C120 11.30 2.04 18.79; H121 11.85 2.71 18.13; H122 10.39 2.54 19.11; H123 11.91 1.80 19.66; S124 7.01 2.00 17.14; C125 6.67 0.66 18.35; H126 7.60 0.33 18.80; H127 6.20 -0.19 17.87; H128 6.02 1.05 19.13"}, {"state": "CH₃SH", "formula": "CH₄S", "bonded_neighbours_Å": {"H1": "S2 1.34"}, "bader_charges_e": {"H1": -0.06, "S2": 0.02}}, {"state": "HF", "formula": "HF", "bonded_neighbours_Å": {"H1": "F2 0.92"}, "bader_charges_e": {"H1": 0.72, "F2": -0.72}}, {"state": "the surface without its Sc atom and 3 F", "formula": "Sc₂₉F₈₇", "other_starts_relaxed_by_dft_lie_higher_by_eV": [0.4, 0.5, 0.62, 0.79], "bonded_neighbours_Å": {"Sc13": "F39 1.91, F69 2.00, F68 2.00, F70 2.00, F61 2.01", "Sc25": "F100 1.99, F109 2.03, F77 2.04, F90 2.04, F99 2.08, F101 2.21", "Sc23": "F97 2.00, F108 2.01, F95 2.02, F71 2.03, F92 2.11, F96 2.16", "Sc24": "F74 1.98, F98 2.00, F94 2.00, F108 2.13, F97 2.13, F99 2.14", "Sc28": "F86 2.00, F105 2.01, F106 2.03, F89 2.04, F109 2.11, F100 2.14", "F95": "Sc23 2.02, Sc22 2.11", "F90": "Sc25 2.04, Sc29 2.09"}, "gap_eV": {"r²SCAN+rVV10": 5.6, "HSE06-D3(BJ)": 7.32}, "dipole_e_Å": 0.18, "positions_Å": "Sc13 8.92 1.25 11.89; Sc23 7.74 -3.77 15.88; Sc24 6.18 -6.68 15.83; Sc25 3.96 2.60 15.89; Sc28 1.01 4.07 15.81; F90 2.55 1.25 15.30; F95 9.05 -5.18 15.27"}, {"state": "ScF(SCH₃)₂", "formula": "ScC₂H₆S₂F", "other_starts_relaxed_by_dft_lie_higher_by_eV": [0.05], "bonded_neighbours_Å": {"Sc1": "F2 1.83, S8 2.38, S3 2.39"}, "bader_charges_e": {"Sc1": 1.92, "F2": -0.71, "S3": -0.65, "S8": -0.59}, "homo_lumo_gap_eV": {"r²SCAN+rVV10": 3.27, "HSE06-D3(BJ)": 4.05}, "positions_Å": "Sc1 8.49 9.52 9.90; F2 8.93 10.14 11.57; S3 9.74 7.63 9.14; C4 10.84 7.33 10.56; H5 11.87 7.42 10.23; H6 10.68 6.32 10.93; H7 10.67 8.04 11.37; S8 6.82 10.65 8.65; C9 7.07 9.41 7.33; H10 7.40 9.90 6.42; H11 7.82 8.65 7.59; H12 6.13 8.88 7.15"}, {"state": "ScF₃", "formula": "ScF₃", "bonded_neighbours_Å": {"Sc1": "F3 1.84, F4 1.84, F2 1.84"}, "bader_charges_e": {"Sc1": 2.16, "F4": -0.72}}, {"state": "the surface without its Sc atom and 3 F, with its other metal atoms free to change sites", "formula": "Sc₂₉F₈₇", "other_starts_relaxed_by_dft_lie_higher_by_eV": [0.77, 0.79, 0.99, 1.0, 1.0, 1.1, 1.26], "bonded_neighbours_Å": {"Sc29": "F69 1.92, F96 1.96, F97 2.02, F91 2.02, F95 2.12", "F95": "Sc22 2.11, Sc29 2.12", "F69": "Sc29 1.92, Sc13 2.10", "F97": "Sc29 2.02, Sc23 2.17", "F96": "Sc29 1.96, Sc25 2.12", "F91": "Sc29 2.02, Sc26 2.12", "Sc26": "F81 1.95, F103 2.03, F104 2.04, F98 2.08, F109 2.09, F91 2.12", "Sc21": "F63 1.96, F105 2.04, F93 2.07, F107 2.10, F108 2.10, F92 2.10"}, "gap_eV": {"r²SCAN+rVV10": 5.53, "HSE06-D3(BJ)": 7.13}, "dipole_e_Å": 1.14}]}, "notes_on_the_results": {"doubts": ["In the surface without its Sc atom and 3 F, 3 atoms that lay over 6 Å from the site have moved by over 0.9 Å, so its energy includes a wider rearrangement, and may depend on the cell.", "Against the bulk crystal the vacancy costs 1.28 eV in r²SCAN+rVV10 but 1.83 in HSE06-D3(BJ), so its form may be peculiar to the former."]}, "run_times": ["r²SCAN+rVV10 relaxation in our DFT code, with the learned potential PET-MAD choosing the steps, 23 runs (116 to 128 atoms): 44 to 309 s each on 16 vCPUs (AMD EPYC, AMD EPYC 9755, Intel Xeon).", "r²SCAN+rVV10 single point in our DFT code, with a search for lower electronic states, 23 runs (116 to 128 atoms): 87 to 481 s each on 16 vCPUs (AMD EPYC, AMD EPYC 9755, Intel Xeon, Intel Xeon Platinum 8259CL, Intel Xeon Platinum 8488C).", "search for low forms with the learned potential PET-MAD and D3(BJ), 5 runs (116 to 128 atoms): 1,150 to 4,259 s each on 16 vCPUs (AMD EPYC, Intel Xeon).", "search for low forms with the learned potential PET-MAD and D3(BJ), 3 runs (116 to 120 atoms): 1,536 to 3,007 s each on 32 vCPUs (AMD EPYC).", "rev-vdW-DF2 single point in our DFT code, with a search for lower electronic states, 5 runs (116 to 128 atoms): 55 to 152 s each on 16 vCPUs (AMD EPYC, AMD EPYC 9755).", "RPBE single point in our DFT code, with a search for lower electronic states, 5 runs (116 to 128 atoms): 38 to 125 s each on 16 vCPUs (AMD EPYC, AMD EPYC 9755).", "HSE06-D3(BJ) single point in our DFT code, with a search for lower electronic states, 5 runs (116 to 128 atoms): 18 to 24 s each on one H100.", "ωB97M-V single point in our DFT code, with a search for lower electronic states (120 atoms): 54 s on one H200.", "ωB97M-V single point in our DFT code, with a search for lower electronic states, 4 runs (116 to 128 atoms): 52 to 62 s each on one H100.", "search for a molecule's low forms with the learned potential OrbMol-v2, 4 runs (2 to 12 atoms): 11 to 32 s each on 8 vCPUs (AMD EPYC).", "r²SCAN+rVV10 relaxation of a molecule in our DFT code, with the learned potential OrbMol-v2 choosing the steps, 5 runs (2 to 12 atoms): 12 to 54 s each on 16 vCPUs (AMD EPYC, Intel Xeon).", "r²SCAN+rVV10 single point of a molecule in our DFT code, with a search for lower electronic states, 5 runs (2 to 12 atoms): 32 to 109 s each on 8 vCPUs (AMD EPYC, AMD EPYC 9755).", "rev-vdW-DF2 single point of a molecule in our DFT code, with a search for lower electronic states, 4 runs (2 to 12 atoms): 18 to 57 s each on 8 vCPUs (AMD EPYC, AMD EPYC 9755).", "RPBE single point of a molecule in our DFT code, with a search for lower electronic states, 4 runs (2 to 12 atoms): 9 to 31 s each on 8 vCPUs (AMD EPYC).", "HSE06-D3(BJ) single point of a molecule in our DFT code, with a search for lower electronic states, 3 runs (2 to 6 atoms): 19 to 25 s each on 8 vCPUs (AMD EPYC).", "ωB97M-V single point of a molecule in our DFT code, with a search for lower electronic states, 3 runs (2 to 6 atoms): 60 to 85 s each on 8 vCPUs (AMD EPYC).", "HSE06-D3(BJ) single point of a molecule in our DFT code, with a search for lower electronic states (12 atoms): 10 s on one H100.", "ωB97M-V single point of a molecule in our DFT code, with a search for lower electronic states (12 atoms): 19 s on one H100.", "r²SCAN+rVV10 single point of the bulk crystal in our DFT code, with a search for lower electronic states (4 atoms): 5 s on 16 vCPUs (AMD EPYC).", "rev-vdW-DF2 single point of the bulk crystal in our DFT code, with a search for lower electronic states (4 atoms): 4 s on 16 vCPUs (AMD EPYC).", "RPBE single point of the bulk crystal in our DFT code, with a search for lower electronic states (4 atoms): 5 s on 16 vCPUs (AMD EPYC).", "HSE06-D3(BJ) single point of the bulk crystal in our DFT code, with a search for lower electronic states (4 atoms): 13 s on one H200.", "ωB97M-V single point of the bulk crystal in our DFT code, with a search for lower electronic states (4 atoms): 16 s on one H200."]}